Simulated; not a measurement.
{"formula": "Y10IrAl3", "space_group": "P6_3/mmc", "property": "plasma frequency and Fermi velocity", "method": {"name": "r²SCAN", "program": "The DFT code and BoltzTraP2 26.3.1", "known_error": "In our tests on 28 metals, its plasma frequencies missed the measured ones by 13% in the median and were mostly too high, most of all in the magnets Fe and FeSn, at 1.7 and 2.6 times the measured."}, "notes": ["BoltzTraP2 interpolated the bands from 400 irreducible k-points. The sums over the Fermi surface are at 300 K, without spin–orbit coupling. The plasma frequency is Drude's, unscreened. All electrons are taken to have one mean free path λ, which isn't calculated. Correlations that make electrons heavier are left out."], "structure": {"cell": {"a": 9.643, "c": 9.621}, "sites": [["Y", "2a", 0, 0, 0], ["Y", "6h", 0.541, 0.082, 0.25], ["Y", "12k", 0.2074, 0.4148, 0.0597], ["Ir", "2c", "1/3", "2/3", 0.25], ["Al", "6h", 0.8871, 0.7742, 0.25]], "relaxed_in": "r²SCAN", "starting_structure": "a calculated one from the Materials Cloud three-dimensional crystals database, as copied in the data set Massive Atomic Diversity"}, "values": {"plasma_frequency_eV": 1.67, "rms_fermi_velocity_1e5_m_per_s": 1.77, "resistivity_times_mean_free_path_1e-16_ohm_m2": 34.7, "lowest_plasma_frequency_eV": 1.21, "highest_plasma_frequency_eV": 1.86, "resistivity_times_mean_free_path_along_best_axis_1e-16_ohm_m2": 28.0, "resistivity_times_mean_free_path_along_worst_axis_1e-16_ohm_m2": 67.0}, "ground_state": {"method": "r²SCAN", "program": "dft", "energy_above_hull_meV_per_atom": 8, "magnetic_order": "none"}, "notes_on_the_results": {"notes": ["The plasma frequency is 1.86 eV in the ab plane and 1.21 along c, with a root mean square of 1.67.", "The resistivity times λ is 28.0 × 10⁻¹⁶ Ω m² in the ab plane and 67.0 along c, with a harmonic mean of 34.7."]}, "run_times": {"this_property": ["r²SCAN single point with band energies, 9 runs (28 atoms, 4×4×4 k-mesh): from 11 s (bands at 15 k-points) to 1.7 min (bands at 320 k-points) on 16 vCPUs, summing to 9.4 min.", "BoltzTraP2, band interpolation and Boltzmann transport, 5 runs (28 atoms, 16 bands): from 3 s (84 irreducible k-points) to 6 s (400 irreducible k-points) on 4 vCPUs (Intel Xeon), summing to 21 s.", "Together these used 2.5 vCPU-hours."]}}